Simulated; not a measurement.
{"film": "amorphous In–Ga–Zn oxide (In:Ga:Zn = 1:1:4)", "defect": "an oxygen vacancy", "series": "Oxygen vacancies in amorphous In–Ga–Zn oxide (In:Ga:Zn = 1:1:4), from site to site", "method": "Plane-wave PAW DFT in our DFT code, at the one k-point (¼, ¼, ¼) and at the film's own fixed lattice. r²SCAN found the structures, with the middle of a smooth cutoff at 330 eV in the searches and then at 540 eV. HSE06, DD-PBE0 and HISS are single points at those structures, at 510 eV. DD-PBE0 has 1/ε∞ = 0.272 of exact exchange, by the film's calculated ε∞, and HISS is a double range-separated hybrid. An even number of electrons was relaxed without spin, and then tested for a lower magnetic state in r²SCAN, but in the hybrids only at saddles with a narrow gap. \"HSE06, relaxed\" is no single point, but has each structure converged again in HSE06. At each charge DFT relaxed starting structures about the site, and for a full shell that stayed there a learned potential proposed more. The lowest form at the site was taken, which needn't be the lowest in the cell. Where hops were searched, it then settled, step by step, into any lower minimum that it reaches with its electrons kept, either over less than 0.2 eV or, if that minimum is no hop away, by a way no higher than its lowest hop. Values are for the settled form unless they say otherwise. A vacancy lies at that O site of the perfect film which is left over when all O are matched to those by the least movement, so it can move while trapped electrons stay on some of the same metals. An ionised one often settles at another site, and its main level then includes that move. Annealing, which wasn't done, would let an ionised one find lower sites and the glass close up further about it, and so raise its levels. A formation energy has the Fermi level at the conduction edge, counts O from ½O₂ and H from ½H₂ at rest, and has Kumagai and Oba's correction for a charge's images. A level (q/q′) is the Fermi level at which those charges tie. Levels are counted from the same method's conduction edge in the perfect cell, with its atoms at rest, so a negative one is in the gap and a positive one in the band. That edge is at Γ, from a 2×2×2 mesh. Electrons that spread over more than a quarter of the atoms are the band's, and give no value. Atoms' shares and charges, lengths and harmonic wavenumbers are r²SCAN's. A free energy adds the ideal gas and three modes for each atom that comes or goes, and no other change in the film's vibrations or edges. To see whether the glass itself had relaxed, each full shell's form was undone, with any missing O put back in the best of up to 25 holes. A form one hop away wasn't, and may include such a gain. It's the end of one of the lowest few hops, and others may end lower. In, Ga and Zn count as bonded to O within 2.65, 2.35 and 2.5 Å, and to H within 2.45, 2.2 and 2.25. A bond to O is broken or made if it passes that by 0.15 Å on both sides. Coordinates are in Å from the O, the vacant site, the H or the middle of two H.", "film's_making": "The film is modelled by 6 cubic, periodic and stoichiometric cells of 156 atoms, with no surface and no hydrogen of their own. A learned potential cooled each from a melt, at 10 K/ps from 1,900 to 700 K, at no pressure. 2 more of this film's cells were dropped for beginning to crystallise. r²SCAN relaxed the cells to zero pressure, though a cube keeps a shear stress of about 1 GPa, and aged them: it put a vacancy (neutral, and +2) or a proton at each O, or a hydride beside each metal atom, relaxed, undid that and relaxed again, and kept any form that was over 0.04 eV lower with no O–O or metal–metal bond. A wider search can still find lower ones. A sputtered or ALD film isn't made so, and its structure may differ.", "known_errors": "At 34 sites r²SCAN's search was repeated with twice the effort and another seed. Of their 60 forms, 49 kept their energy within 0.05 eV. Seven came out lower, by up to 0.4 eV (about 30% of r²SCAN's gap), and four higher, by up to 0.75. Forms in five compositions were relaxed again in cells eight times as large, in r²SCAN at the lower cutoff and with no new search. Some bare vacancies then gave their electrons to the band, and fell by 0.4 to 1.5 eV (30% of r²SCAN's gap or more), so the small cell can hold forms that a film wouldn't. They were all three neutral ones whose filled level lay within 0.3 eV of the conduction edge, three of 13 from there to 0.7, and seven of nine at +1 within 0.6, but none of 13 deeper forms. With electrons kept at the defect, 39 levels moved by 0.05 eV (root mean square; 4% of that gap), and 81 formation energies by 0.06, but 20 others, in which more than five atoms move over 0.5 Å, by 0.18 (15%). At the same structures, 16 r²SCAN levels differed in VASP by 0.04 eV, and 40 formation energies by 0.07 (root mean squares; 3 and 5% of the gap). From each method's conduction edge, 29 levels lay on average 0.57 eV higher in r²SCAN than in the RPA with G₀W₀'s edge, and 0.40 higher in HSE06 (19 and 14% of G₀W₀'s gap). DD-PBE0's and HISS's differed from the RPA's by 2 and 5% of it (root mean squares), though their gaps are 17% wider. Where the ionised vacancy barely stays at its site, how far it settles depends on the search. ", "lab_check": "We found no measured thermodynamic level or formation energy of this defect in an amorphous film, so those and their trends with composition are unchecked. In crystalline ZnO, each method makes the vacancy deep, with no stable +1 charge, as is observed. Its filled level's depth there was 32% (1.0 eV) less than its absorption peak's energy in HSE06, which misses our bar of 0.8 eV, and 9 to 11% less in DD-PBE0 and HISS. With no bar set, 53 neutral vacancies' filled levels in amorphous InGaZnO₄ were compared with the mean optical depths of states in two sorts of transistor, which were put down to vacancies only by comparison with DFT. On average HSE06's were 17 and 31% too shallow, DD-PBE0's 36 and 13% too deep, and HISS's within 15%. HSE06's gap of amorphous InGaZnO₄ is 21% under measured ones, and DD-PBE0's and HISS's are 8 to 9% over.", "cell": {"atoms": "In12 Ga12 Zn48 O84", "side_Å": 12.51, "film's_density_g/cm³": 5.7}, "site": "cell 6, site 94 (Ga2Zn2), an O that was chosen at random, apart from its cell's others", "that_O_in_the_perfect_film": {"its_metals_(and_how_many_O_each_has)": "Ga at 1.84 Å (4 O), Ga at 1.88 Å (5 O), Zn at 2.02 Å (5 O), Zn at 2.25 Å (5 O)", "Bader_charge_e": -1.31, "electron's_potential_energy_over_the_mean_at_O_eV": -0.1, "atoms_within_3.5_Å_xyz": "O 0.00 0.00 0.00; Ga -0.34 0.96 -1.53; Ga 1.70 -0.68 0.40; Zn -0.13 1.10 1.69; Zn -1.06 -1.90 0.56; O 1.79 1.33 1.16; O 0.87 -2.48 0.28; O -1.85 -0.65 1.90; O -2.17 1.13 -1.53; O 0.33 -0.09 -2.88; O -1.78 -1.92 -1.29; O -1.41 2.42 1.18; O 2.95 -0.49 -0.99; O 0.70 2.48 -1.90; Zn 1.73 2.77 -0.21; O 2.37 -1.21 2.11; Zn -0.68 -1.79 -2.90; Zn -3.21 -0.58 -1.19"}, "cell's_gap_eV": {"r²SCAN": 1.17, "HSE06": 2.35, "DD-PBE0": 3.26, "HISS": 3.24, "HSE06, relaxed": 2.42}, "calculated_static_permittivity_in_the_correction": 12.2, "charges": [{"charge": "+2", "starting_structures": "28, of which 12 went to another place or bonding", "has_settled_at_another_O_site": {"its_metals_(and_how_many_O_each_has)": "Zn at 2.00 Å (4 O), Zn at 2.00 Å (5 O), In at 2.08 Å (5 O), Ga at 2.15 Å (5 O)", "Bader_charge_e": -1.29, "electron's_potential_energy_over_the_mean_at_O_eV": 0.05}, "from_the_chosen_site_Å": 2.51, "film's_change": {"furthest_move": "O by 1.61 Å", "move_over_0.5_Å": "1 O", "bonds_broken": "2 In–O", "bonds_made": "1 In–O and 1 Ga–O"}, "atoms_within_3.5_Å_xyz": "O -1.05 -0.56 -1.06; Zn -0.17 1.50 -1.48; O 1.64 1.16 -0.95; Zn -2.20 -0.37 0.51; Ga -0.01 -2.14 -0.90; O 0.80 -2.14 0.77; In 2.17 0.86 1.06; O -1.35 -0.60 2.29; Ga 0.21 -1.59 2.46; O 1.22 -1.92 -2.25; Zn 2.27 -0.19 -2.31; O 1.55 -0.34 2.83; Ga -2.02 -0.26 -2.68; O -3.23 1.13 0.00; O -1.05 3.13 -1.04", "formation_energy_eV": {"r²SCAN": 2.37, "HSE06": 2.52, "DD-PBE0": 3.3, "HISS": 3.3, "HSE06, relaxed": 2.56}, "of_which_the_images'_correction_in_r²SCAN_eV": 0.45, "formation_energy_at_the_chosen_site,_before_it_settles_eV": {"r²SCAN": 3.53, "HSE06": 3.76, "DD-PBE0": 4.57, "HISS": 4.69, "HSE06, relaxed": 3.82}}, {"charge": "+1", "starting_structures": "4, of which 1 gave electrons to the conduction band", "trapped_electrons": {"of_the_highest_filled_level": "Ga with 3 O has 26% (and gains 0.44 e), Ga with 4 O has 5% (and gains 0.11 e)", "closest_of_those_metals": "Ga–Ga at 3.32 Å, against 3.26 in the perfect film"}, "film's_change": {"furthest_move": "Zn by 0.72 Å", "move_over_0.5_Å": "1 Zn and 1 O", "bonds_broken": "1 In–O", "bonds_made": "1 Zn–O"}, "trapped_electrons'_Kohn–Sham_level_eV": {"r²SCAN": -0.29, "HSE06": -0.74, "DD-PBE0": -1.53, "HISS": -1.18, "HSE06, relaxed": -0.88}, "formation_energy_eV": {"r²SCAN": 3.72, "HSE06": 3.83, "DD-PBE0": 4.29, "HISS": 4.64, "HSE06, relaxed": 3.86}, "of_which_the_images'_correction_in_r²SCAN_eV": 0.11}, {"charge": "0", "starting_structures": "35, of which 9 gave electrons to the conduction band", "trapped_electrons": {"of_the_highest_filled_level": "Ga with 3 O has 21% (and gains 0.69 e), Ga with 4 O has 14% (and gains 0.44 e)", "closest_of_those_metals": "Ga–Ga at 2.65 Å, against 3.26 in the perfect film"}, "film's_change": {"furthest_move": "Zn by 0.85 Å", "move_over_0.5_Å": "1 Zn", "bonds_made": "1 Zn–O"}, "atoms_within_3.5_Å_xyz": "Ga -0.17 0.81 -1.26; Ga 1.48 -0.53 0.32; Zn -1.20 -2.07 0.60; O 1.73 1.36 1.16; O 0.72 -2.39 0.24; O -2.04 1.04 -1.40; O -1.89 -0.71 1.82; Zn 0.14 1.77 2.15; O 0.32 -0.10 -2.86; O -1.80 -1.94 -1.28; O -1.38 2.39 1.13; O 2.92 -0.48 -0.95; O 0.70 2.47 -1.94; O 2.25 -1.19 2.05; Zn 1.73 2.80 -0.29; Zn -0.70 -1.77 -2.90; Zn -3.21 -0.57 -1.19", "trapped_electrons'_Kohn–Sham_level_eV": {"r²SCAN": -0.57, "HSE06": -1.19, "DD-PBE0": -2.01, "HISS": -1.7, "HSE06, relaxed": -1.27}, "formation_energy_eV": {"r²SCAN": 3.68, "HSE06": 3.5, "DD-PBE0": 3.57, "HISS": 4.02, "HSE06, relaxed": 3.5}}], "level_(+2/0)_from_the_conduction_edge_eV": {"r²SCAN": 0.66, "HSE06": 0.49, "DD-PBE0": 0.14, "HISS": 0.36, "HSE06, relaxed": 0.47}, "stable_charge_at_the_conduction_edge,_before_any_hop": {"r²SCAN": "+2", "HSE06": "+2", "DD-PBE0": "+2", "HISS": "+2", "HSE06, relaxed": "+2"}, "those_methods_agree_on_it": true, "levels_with_every_charge_at_the_chosen_site_eV": {"(+2/0)": {"r²SCAN": 0.08, "HSE06": -0.13, "DD-PBE0": -0.5, "HISS": -0.34, "HSE06, relaxed": -0.16}, "(+2/+1)": {"r²SCAN": 0.2, "HSE06": 0.07, "DD-PBE0": -0.29, "HISS": -0.05, "HSE06, relaxed": 0.04}, "(+1/0)": {"r²SCAN": -0.04, "HSE06": -0.33, "DD-PBE0": -0.71, "HISS": -0.62, "HSE06, relaxed": -0.35}}, "correlation_energy_U_there,_the_second_electron's_level_less_the_first's_eV": {"r²SCAN": -0.24, "HSE06": -0.4, "DD-PBE0": -0.43, "HISS": -0.57, "HSE06, relaxed": -0.39}, "notes": ["At charge +1, in r²SCAN, the highest filled level lies over the conduction edge or within 0.6 eV of it, so in a larger cell the band may take its electrons.", "At charge 0, the film doesn't go back once the defect is undone, but in r²SCAN stays 0.08 eV over where it began."], "note_on_the_runs": "A run of rough relaxations has up to four, with the time of all and the steps of the longest.", "run_times": ["rough r²SCAN relaxations of a search, in our DFT code, 34 runs (155 to 156 atoms): 58 to 632 s each on 8 vCPUs (AMD EPYC, Intel Xeon).", "relaxations with a learned potential, and not DFT, 2 runs (155 atoms): 5 to 7 s each on one shared H100.", "r²SCAN relaxation and single point, in our DFT code, 5 runs (155 to 156 atoms): 216 to 395 s each on 8 vCPUs (AMD EPYC).", "single points in HSE06, DD-PBE0, HISS, with the search for lower states, in our DFT code, 5 runs (155 to 156 atoms): 43 to 103 s each on one H200.", "HSE06 relaxation and single point, in our DFT code, 5 runs (155 to 156 atoms): 23 to 49 s each on one H200.", "rough r²SCAN relaxations of a search, in our DFT code, 2 runs (155 to 156 atoms): 109 to 165 s each on 4 vCPUs (AMD EPYC, Intel Xeon).", "the molecule O₂ in each method, in our DFT code (2 atoms): 50 s on one H200.", "r²SCAN force constants by finite differences, in our DFT code (156 atoms): 270 s on 8 vCPUs (AMD EPYC).", "r²SCAN relaxation and single point, in our DFT code (156 atoms): 14 s on one H200.", "single points in r²SCAN, HSE06, DD-PBE0, HISS, with the search for lower states, in our DFT code (156 atoms): 92 s on one H200.", "single points in HSE06, with the search for lower states, in our DFT code (156 atoms): 33 s on one H200."]}